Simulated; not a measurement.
{"formula": "Mg3FeCr8O16", "space_group": "P1", "property": "band gap", "method": {"name": "HSE06, without phonons or spin–orbit coupling", "program": "dft", "known_error": "In our tests on 44 magnetic insulators of 3d metals, HSE06 missed the measured gap, mostly an edge of absorption, by 0.7 eV on average, and was usually too wide."}, "notes": ["Excitations within a partly filled d shell can absorb light far below this gap.", "The remaining notes are on the crystal's structure and ground state.", "r²SCAN+U can choose the wrong magnetic order, or give one to a crystal that really has none.", "With a U, an order of the d orbitals can distort a crystal far more than it really does."], "values": {"band_gap_eV": 3.24, "gap_type": null, "least_direct_gap_eV": null, "sizes_of_the_largest_moments_within_atomic_spheres_μB": {"Fe": 3.32, "Cr": 2.47}}, "structure": {"cell": {"a": 5.885, "b": 5.918, "c": 10.215, "alpha": 89.81, "beta": 73.47, "gamma": 60.21}, "sites": [["Mg", "1a", 0, 0, 0], ["Mg", "1a", 0.0024, 0.5003, 0.4988], ["Mg", "1a", 0.7539, 0.6265, 0.8742], ["Fe", "1a", 0.7487, 0.1226, 0.3752], ["Cr", "1a", 0.3737, 0.813, 0.4382], ["Cr", "1a", 0.3752, 0.0623, 0.1853], ["Cr", "1a", 0.3764, 0.064, 0.6884], ["Cr", "1a", 0.3774, 0.3136, 0.9369], ["Cr", "1a", 0.3781, 0.5625, 0.1864], ["Cr", "1a", 0.3776, 0.5656, 0.6881], ["Cr", "1a", 0.8772, 0.0652, 0.6871], ["Cr", "1a", 0.8783, 0.5601, 0.1864], ["O", "1a", 0.1336, 0.7074, 0.5699], ["O", "1a", 0.135, 0.2067, 0.0661], ["O", "1a", 0.1381, 0.6585, 0.0662], ["O", "1a", 0.1387, 0.931, 0.7961], ["O", "1a", 0.1401, 0.1597, 0.5666], ["O", "1a", 0.1414, 0.4289, 0.2947], ["O", "1a", 0.161, 0.4213, 0.8055], ["O", "1a", 0.1619, 0.9182, 0.3049], ["O", "1a", 0.5929, 0.206, 0.069], ["O", "1a", 0.5937, 0.7086, 0.5683], ["O", "1a", 0.6096, 0.2005, 0.5815], ["O", "1a", 0.6128, 0.4695, 0.308], ["O", "1a", 0.6154, 0.6951, 0.0777], ["O", "1a", 0.6154, 0.9138, 0.304], ["O", "1a", 0.6166, 0.9683, 0.8082], ["O", "1a", 0.6195, 0.4201, 0.8071]], "relaxed_in": "r²SCAN+U (U = 2.5 eV on Fe and 1 eV on Cr)", "starting_structure": "a calculated one from the Materials Project"}, "ground_state": {"method": "r²SCAN+U", "program": "dft", "energy_above_hull_meV_per_atom": 0, "band_gap_eV": 2.47, "magnetic_order": "antiferromagnetic"}, "notes_on_the_results": {"notes": ["Whether the gap is direct is left open, since the calculated cell, of 56 atoms, is nearly 4 copies of a smaller one, whose bands it folds together.", "The remaining notes are on the crystal's structure and ground state.", "The crystal's relaxation began in space group R3m with 28 atoms in the primitive cell, and didn't keep that symmetry."]}, "run_times": {"this_property": ["HSE06 single point with band energies (56 atoms, 12 k-points, bands at 4 k-points, spin-polarised): 2.8 min on 32 vCPUs (AMD EPYC)."]}}